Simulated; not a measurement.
{"formula": "Rb2La2PaS6", "space_group": "C2/m", "property": "band gap", "method": {"name": "HSE06, without phonons or spin–orbit coupling", "program": "dft", "known_error": "We have no test on such magnets, and in our tests on four magnetic dioxides of actinides HSE06 missed the measured gap by 0.3 eV on average."}, "notes": ["Spin–orbit coupling, which is left out, splits a partly filled f shell, and may change this gap markedly.", "Coordinates of k are in the reciprocal axes of the conventional cell.", "The remaining notes are on the crystal's structure and ground state.", "Few compounds of Pa have been made, so a missing competing phase is likelier than usual.", "A partly filled 5f shell has several states in r²SCAN, and a calculation can end in one that is up to 0.1 eV per atom above the lowest, with another gap and another ranking of the magnetic orders.", "r²SCAN puts the filled 5f levels of protactinium too high and the empty ones too low, so the real gap may be much wider than r²SCAN's.", "r²SCAN+rVV10 can choose the wrong magnetic order, or give one to a crystal that really has none."], "caution": "The crystal's structure or ground state is in some doubt; see the notes after the results.", "structure": {"cell": {"a": 7.33, "b": 12.583, "c": 8.069, "beta": 107.76}, "sites": [["Rb", "4g", 0, 0.17, 0], ["La", "4h", 0, 0.3345, 0.5], ["Pa", "2c", 0, 0, 0.5], ["S", "4i", 0.2489, 0, 0.3069], ["S", "8j", 0.2228, 0.1606, 0.6924]], "relaxed_in": "r²SCAN+rVV10", "starting_structure": "a calculated one from the Alexandria database"}, "values": {"band_gap_eV": 2.04, "gap_type": "direct", "valence_top_at": "zone-boundary point k = (0, 1, 0)", "conduction_bottom_at": "zone-boundary point k = (0, 1, 0)", "least_direct_gap_eV": 2.04, "band_gap_with_spin_orbit_eV": null}, "ground_state": {"method": "r²SCAN+rVV10", "program": "dft", "energy_above_hull_meV_per_atom": 42, "band_gap_eV": 0.77, "band_gap_with_spin_orbit_eV": 0.64, "magnetic_order": "ferromagnetic", "kind_of_order_is_decided_in_this_method": false}, "notes_on_the_results": {"notes": ["Both edges belong to the majority spin.", "The valence bands are as high at Γ, to within 0.01 eV.", "HSE06 with spin–orbit coupling isn't set up here for magnets. The change that the coupling makes in r²SCAN+rVV10 would leave a gap of 1.91 eV, but what it does to this partly filled shell there needn't hold in HSE06.", "The remaining notes are on the crystal's structure and ground state.", "The ground state's moments on protactinium are the spins alone, without the orbital moments that spin–orbit coupling brings. The real moments on protactinium, and their order, may be quite different, or they may vanish.", "The magnetic order is undecided, since the lowest states are too close to rank with confidence."]}, "run_times": {"this_property": ["HSE06 single point with band energies, 2 runs (11 atoms, 3×3×3 k-mesh, bands at 7 k-points, spin-polarised): 4.3 to 4.5 min each on 16 vCPUs (Intel Xeon).", "PBEsol+U single point, 2 runs (11 atoms, 8 k-points, spin-polarised): 14 s to 2.0 min each on 4 vCPUs (Intel Xeon).", "PBEsol+U search for the lowest filling of the orbitals (11 atoms, 8 k-points, spin-polarised, light settings): 65 s on 4 vCPUs (Intel Xeon).", "Together these used 2.6 vCPU-hours."]}}